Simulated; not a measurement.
{"formula": "Y2AgAl8", "space_group": "P4/mmm", "property": "relaxed structure and formation energy", "method": {"name": "r²SCAN", "program": "dft", "known_error": "On alloys and other crystals with few anions or none in our tests, it missed measured formation enthalpies by 0.05 eV per atom and volumes by 1.5% on average. Its competing phases and elements may have used any of our builds. Put on one zero, their energies agreed within 0.13 meV per atom in nine of ten, but about one magnetic run in fifty ended in another state."}, "notes": ["A learned potential took the relaxation's first steps, and DFT finished it. No distortion of lower symmetry was looked for, except any that an order of spins or orbitals brings, so the crystal may be unstable against one.", "The hull is built from a list of measured and predicted phases of these elements, in the same method. Most of those were relaxed by a learned potential and then loosely by DFT, which in a few left the potential's cell as it was.", "In our tests the cohesive energies of 22 transition metals missed by 0.4 eV per atom on average, and a compound carries its elements' errors in proportion.", "The states at the Fermi level are averaged over about 0.1 eV.", "A label such as Al1 counts that element's sites, in the structure's order.", "The formation energy is relative to hcp Y (ferromagnetic in r²SCAN, unlike the real metal; the moments lower that metal by about 40 meV per Y atom), fcc Ag and fcc Al.", "Our list of phases has no other structure of this formula, so none was compared."], "values": {"formation_energy_eV_per_atom": -0.286, "energy_above_hull_meV_per_atom": 72, "cohesive_energy_eV_per_atom": 3.91, "band_gap_eV": 0.0, "states_at_fermi_level_per_eV_per_atom": 0.34, "unenhanced_sommerfeld_coefficient_mJ_per_K2_per_mol_of_atoms": 0.8, "density_g_per_cm3": 3.98, "volume_Å3_per_atom": 19.02, "magnetic_order": "none", "dimensions_of_bonding": 3, "is_polar": false, "nearest_neighbours_Å": {"Ag–Al": 2.61, "Al–Al": 2.92, "Y–Al": 2.98}, "neighbours": {"Y": "12 Al (4 at 2.98, 4 at 3.00 and 4 at 3.06 Å)", "Ag": "8 Al at 2.61 Å [cube]", "Al1": "4 Y at 3.00 Å and 8 Al at 3.06 Å [cuboctahedron]", "Al2": "8 Al (4 at 2.92 and 4 at 3.06 Å) and 4 Y at 3.06 Å [cuboctahedron]", "Al3": "2 Ag at 2.61 Å (112° apart), 7 Al (2 at 2.92, 1 at 2.93 and 4 at 3.06 Å) and 2 Y at 2.98 Å"}, "shortest_distances_of_other_pairs_Å": {"Y–Ag": 3.52}, "lowest_mixture_of_other_formulas": [{"formula": "Y3Ag2Al7", "space_group": "R-3m", "share_of_atoms": 0.545, "formation_energy_eV_per_atom": -0.5, "structure_is_by_analogy": true}, {"formula": "Al", "share_of_atoms": 0.273}, {"formula": "YAl3", "space_group": "P6_3/mmc", "share_of_atoms": 0.182, "formation_energy_eV_per_atom": -0.468, "structure_is_from": "the Materials Project"}], "energy_above_that_mixture_meV_per_atom": 72}, "structure": {"cell": {"a": 4.325, "c": 11.185}, "sites": [["Y", "2g", 0, 0, 0.3145], ["Ag", "1a", 0, 0, 0], ["Al", "2e", 0, 0.5, 0.5], ["Al", "2h", 0.5, 0.5, 0.3065], ["Al", "4i", 0, 0.5, 0.131]], "relaxed_in": "r²SCAN", "before_relaxation": {"source": "a calculated one from the Alexandria database", "space_group": "P4/mmm", "cell": {"a": 4.347, "c": 11.28}, "sites": [["Y", "2g", 0, 0, 0.3156], ["Ag", "1a", 0, 0, 0], ["Al", "2e", 0, 0.5, 0.5], ["Al", "2h", 0.5, 0.5, 0.3058], ["Al", "4i", 0, 0.5, 0.1315]]}}, "notes_on_the_results": {"notes": ["No moments survive from a start with parallel spins."]}, "run_times": {"relaxation_and_ground_state": ["The learned potential PET-MAD, first guess at the structure, which DFT may not use (11 atoms): 13 s on 4 vCPUs (AMD EPYC).", "r²SCAN single point, 4 runs (11 atoms): from 6 s (50 k-points, spin-polarised) to 13 s (144 k-points, spin-polarised, light settings) on 4 vCPUs (AMD EPYC), summing to 35 s.", "r²SCAN relaxation (11 atoms, 196 k-points, 5 steps): 5 s on 16 vCPUs (AMD EPYC).", "r²SCAN single point with band energies (11 atoms, 256 k-points, bands at 121 k-points): 7 s on 16 vCPUs (AMD EPYC).", "Together these used 6.4 vCPU-minutes."]}}